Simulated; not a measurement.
{"formula": "UO3", "space_group": "P2_1/m", "property": "relaxed structure and ground state", "method": {"name": "vdW-DF3-opt2", "program": "VASP 6.6.1", "in_general": "The crystal is relaxed with density functional theory in VASP, a plane-wave PAW code, using vdW-DF3-opt2, a nonlocal van der Waals functional, with spin. DFT starts from a learned potential's guess (PET-MAD or PET-OMat) where that lies near the starting structure, and from the starting structure too where the guess goes far. A few collinear magnetic orders are tried wherever a moment survives, and the relaxation keeps the starting symmetry unless such an order lowers it. All this is at 0 K, for perfectly ordered crystals, without zero-point energy, spin–orbit coupling or a Hubbard U. VASP gives the energies, forces and stresses, and our own optimiser moves the atoms and the cell, with the stress corrected for the finite cutoff."}, "notes": ["Uranium has no stable isotope, so this crystal is radioactive."], "values": {"volume_Å3_per_atom": 15.22, "density_g_per_cm3": 7.8, "formation_energy_eV_per_atom": -3.08, "band_gap_eV": 1.43, "least_direct_gap_eV": 1.43, "magnetic_order": "none"}, "structure": {"cell": {"a": 4.073, "b": 14.202, "c": 10.56, "beta": 94.56}, "sites": [["U", "2a", 0, 0, 0], ["U", "2e", 0.0836, 0.25, 0.3146], ["U", "2e", 0.19, 0.25, 0.803], ["U", "4f", 0.4262, 0.5203, 0.6933], ["O", "2d", 0.5, 0, 0.5], ["O", "2e", 0.05, 0.25, 0.1439], ["O", "2e", 0.1302, 0.25, 0.4849], ["O", "2e", 0.526, 0.25, 0.9245], ["O", "2e", 0.8123, 0.25, 0.7006], ["O", "4f", 0.0086, 0.6164, 0.0775], ["O", "4f", 0.0667, 0.052, 0.2655], ["O", "4f", 0.3523, 0.1147, 0.7108], ["O", "4f", 0.4175, 0.6616, 0.6732], ["O", "4f", 0.4702, 0.5305, 0.894]], "relaxed_in": "vdW-DF3-opt2", "starting_structure": "a calculated one from the Materials Project", "before_relaxation": {"space_group": "P2_1", "cell": {"a": 4.075, "b": 14.51, "c": 10.486, "beta": 97.48}, "sites": [["U", "2a", 0.0026, 0, 0.0014], ["U", "2a", 0.1602, 0.2358, 0.343], ["U", "2a", 0.2017, 0.252, 0.8015], ["U", "2a", 0.3447, 0.516, 0.6656], ["U", "2a", 0.3854, 0.9759, 0.6992], ["O", "2a", 0.0043, 0.3843, 0.9243], ["O", "2a", 0.0177, 0.1187, 0.939], ["O", "2a", 0.0927, 0.455, 0.2278], ["O", "2a", 0.0971, 0.2404, 0.1706], ["O", "2a", 0.1527, 0.0534, 0.3279], ["O", "2a", 0.1982, 0.7441, 0.2976], ["O", "2a", 0.2248, 0.2359, 0.516], ["O", "2a", 0.2964, 0.496, 0.472], ["O", "2a", 0.3094, 0.3791, 0.7009], ["O", "2a", 0.3385, 0.6628, 0.6505], ["O", "2a", 0.3519, 0.1046, 0.7177], ["O", "2a", 0.3561, 0.8448, 0.6577], ["O", "2a", 0.4229, 0.5304, 0.8604], ["O", "2a", 0.4525, 0.7546, 0.0733], ["O", "2a", 0.4613, 0.9755, 0.9102]]}}, "notes_on_the_results": {"notes": ["Relaxed UO₃: space group P2_1/m, 40 atoms in the primitive cell, 15.22 Å³ per atom, 7.80 g/cm³", "The crystal began in space group P2_1 with 40 atoms in the primitive cell, and ended within 0.03 Å of this higher symmetry.", "Neighbours: U1 and U2 have 8 O (2 at 1.79 to 1.84, 4 at 2.33 to 2.41 and 2 at 2.86 to 2.89 Å, the nearest two 178 to 180° apart). U3 has 7 O (2 at 1.80 to 1.81, 4 at 2.28 to 2.45 and 1 at 2.83 Å, the nearest two 171° apart) [1 more O at 3.08 Å]. U4 has 6 O at 1.95 to 2.14 Å. O1 has 2 U at 2.11 Å (180° apart). O2, O3 and O4 have 1 U at 1.79 to 1.80 Å. O5 has 2 U at 1.81 and 2.83 Å (121° apart). O6 and O8 have 2 U (1 at 1.84 to 1.95 and 1 at 2.28 to 2.45 Å) (157 to 158° apart). O7 has 4 U (2 at 2.12 to 2.14 and 2 at 2.86 to 2.89 Å, the nearest two 146° apart). O9 has 3 U (1 at 2.02, 1 at 2.38 and 1 at 2.41 Å). O10 has 3 U (1 at 2.12, 1 at 2.33 and 1 at 2.39 Å). The shortest U–U distance is 3.81 Å.", "DFT ends in this structure both from the starting structure and from a learned potential's guess.", "Formation energy: −3.080 eV per atom, from α-U (space group Cmcm) and O₂ molecules.", "Magnetism: no moments survive from a start with parallel spins.", "Band gap (vdW-DF3-opt2): 1.43 eV, direct, at Γ. The conduction bands are as low at the zone-boundary point k = (0, 0, 0.5), to within 0.01 eV. Spin–orbit coupling, which is left out, may narrow this gap, as it does those of UO₃'s forms by 0.4 to 1.0 eV (Wei et al., 2025). Here k is in the reciprocal axes of the conventional cell."]}, "run_times": {"this_calculation": ["The learned potential PET-OMat, first guess at the structure, which DFT may not use (40 atoms): 12 s on 4 vCPUs (Intel Xeon).", "VASP, vdW-DF3-opt2 single point, 2 runs (40 atoms, 8 k-points, spin-polarised, light settings): 3.9 to 6.4 min each on 32 vCPUs.", "The learned potential PET-OMat, finite-difference Hessian to precondition DFT's relaxation, 4 runs (40 atoms): 18 to 20 s each on 4 vCPUs, summing to 76 s.", "VASP, vdW-DF3-opt2 relaxation, 4 runs (40 atoms): from 10 min (8 k-points, 4 steps) to 55 min (8 k-points, 17 steps) on 32 vCPUs, summing to 2.4 h.", "VASP, vdW-DF3-opt2 single point with band energies (40 atoms, 20 k-points, bands at 78 k-points): 27 min on 32 vCPUs (AMD EPYC).", "Together these used 98 vCPU-hours."]}}